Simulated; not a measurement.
{"formula": "Cu2F5", "space_group": "C2/c", "property": "lattice thermal conductivity", "of": {"temperature_K": 600}, "method": {"name": "the phonons' Boltzmann equation with three-phonon, four-phonon and isotope scattering but none by spins, and wave-like tunnelling between branches, on forces from r²SCAN", "program": "The DFT code, phono3py 4.13 and FourPhonon 1.3, with our own scripts for the force constants", "known_error": "In our tests near 300 K, some in PBEsol, crystals that were too anharmonic for this method or had imaginary modes came out at 0.3 to 4 times the measured value."}, "notes": ["The forces are those of the antiferromagnetic state that was calculated, at 0 K. Heat that the spins carry is left out, and so is their scattering of phonons. That scattering would lower the lattice's part, above all where the spins are disordered. In our test at 300 K, MnF₂, MnO and MnTe, and NiO and Fe₂O₃ with a U, came out at 0.7 to 1.4 times their measured conductivities, but Cr₂O₃ at 3.4 times.", "An element's sites are numbered in the order in which the structure lists them.", "Wavevectors q are in the reciprocal axes of the conventional cell.", "The remaining notes are on the crystal's structure and ground state.", "r²SCAN can choose the wrong magnetic order, or give one to a crystal that really has none."], "caution": "Some of these results are doubtful; see the notes after them.", "structure": {"cell": {"a": 12.919, "b": 4.704, "c": 5.239, "beta": 103.03}, "sites": [["Cu", "8f", 0.1415, 0.247, 0.2843], ["F", "4e", 0, 0.1116, 0.25], ["F", "8f", 0.1089, 0.4272, 0.9606], ["F", "8f", 0.1974, 0.0714, 0.6209]], "relaxed_in": "r²SCAN", "starting_structure": "a calculated one from the Open Quantum Materials Database"}, "values": {"conductivity_W_per_m_K": null}, "ground_state": {"method": "r²SCAN", "program": "dft", "energy_above_hull_meV_per_atom": 6, "magnetic_order": "antiferromagnetic"}, "notes_on_the_results": {"notes": ["The conductivity isn't settled, since in displacements as large as thermal motion's at 600 K the cubic forces are 31.2% of the harmonic ones, and we trust force constants of the lattice at rest only up to 30%. Its phonons' widths are on average 6.8% of their frequencies. The fitted force constants give no imaginary phonon.", "The solution itself came to 2.63 W/(m K), as a mean over directions. That and the figures below may be far off, and count as no values. In our tests, crystals that were too anharmonic mostly came out at 0.4 to 0.9 times their measured conductivities, but CuI at 4 times. The force constants were fitted to the forces in 100 randomly displaced supercells, without the long-range forces of Born charges, which couldn't be calculated.", "By direction, the solution came to 1.91 W/(m K) along a, 2.59 along b and 3.50 along c, and its principal values are 1.78, 2.59 and 3.50. The lowest lies 3° from the normal to b and c.", "The heat capacity is 3.57 MJ/(m³ K). In displacements as large as classical thermal motion's, the cubic forces are 31% of the harmonic ones. The strongest bonds set that figure, which says little of a loosely held atom. Over all the modes, most of which carry little heat, the phonons' widths are on average 6.8% of their frequencies. Four-phonon collisions make 17% of the scattering of those that carry the heat.", "Half of the heat is carried by phonons below 65 cm⁻¹, and nine tenths below 216, in a spectrum that reaches 566. Half is carried by free paths of over 8.2 nm, in modes that hold 1.2% of the heat capacity. Half is carried by phonons that are faster than 2.6 km/s, and half by those that live longer than 2.6 ps. These medians follow whichever modes still carry the heat, so more scattering can raise them.", "By frequency, in steps of 50 cm⁻¹ from zero, the shares of the heat are 33, 38, 13, 5, 3, 2 and 2%, with 4% above 350. By branch, counted from the lowest at each wavevector, the first 6 carry 27, 27, 18, 5, 3 and 2%, and the other 36 together 18%.", "These are the 8 modes with the largest shares of the heat on this mesh of 594 wavevectors, each with its number of equivalent wavevectors, its frequency, speed and lifetime, and their joint share: branch 3 at q = (0, 0, 1/9), ×2, 38 cm⁻¹, 5.3 km/s, 12 ps, 2.6%; branch 2 at q = (1/3, 0, 0), ×2, 20 cm⁻¹, 2.3 km/s, 42 ps, 2.1%; branch 2 at q = (0, 1/11, 1/9), ×4, 25 cm⁻¹, 2.8 km/s, 20 ps, 2.1%; branch 3 at q = (0, 1/11, 0), ×2, 30 cm⁻¹, 4.6 km/s, 15 ps, 2.1%; branch 3 at q = (1/3, 0, −1/9), ×2, 51 cm⁻¹, 5.0 km/s, 7.0 ps, 1.5%; branch 1 at q = (1/3, 1/11, −1/9), ×4, 30 cm⁻¹, 2.8 km/s, 14 ps, 1.5%; branch 1 at q = (0, 0, 1/9), ×2, 17 cm⁻¹, 2.5 km/s, 30 ps, 1.5%; branch 2 at q = (1/3, 1/11, 0), ×4, 33 cm⁻¹, 3.5 km/s, 7.5 ps, 1.4%. The modes nearest Γ also stand for the longer waves that the mesh misses, so their shares, and those of the lowest frequencies, depend on the mesh. The four-phonon rates are sampled at random, so the lifetime and share of a mode that is scattered mostly that way can be far off.", "It would be 16% higher without four-phonon scattering, the same with one isotope of each element, and the same by relaxation times, which treat every collision as resisting the flow. Tunnelling between modes gives 24% of it, or 0.63 W/(m K), which is left out of the shares of the heat above. Our own correction for the longest sound waves, which phono3py's mesh samples poorly, gives 9% of the conductivity. In grains of 100 nm, whose walls scatter every phonon, it is 2.34 W/(m K), or 89% as much. That includes 0.63 W/(m K) of tunnelling, which was calculated again with the walls' scattering added to the modes' widths. Of the heat in those grains, tunnelling aside, half is carried below 74 cm⁻¹ and nine tenths below 236, and the lowest three branches carry 68%. With tunnelling, the conductivity within such a grain is 1.67 W/(m K) along a, 2.34 along b and 3.14 along c. Tunnelling isn't calculated again for the mean values without four-phonon scattering and with one isotope of each element, but is held at 0.63 W/(m K).", "By the fitted force constants, the lowest optical mode at Γ is 80 cm⁻¹, with 65% of its kinetic energy on Cu and 35% on F (13% on F2 and 11% on F1); and the lowest mode of the waves that double the cell, at the zone-boundary point q = (1, 0, 0), is 48 cm⁻¹, moving the atoms mostly along c, with 62% of its kinetic energy on Cu and 38% on F (19% on F2 and 18% on F3). A mode can be low because its atoms are heavy, so these shares needn't show which atom is held most loosely.", "At 600 K its phonons are strongly damped. Heat then also shifts their frequencies, which is left out, and can change the value by a third or more.", "A separate calculation of its harmonic spectrum, by frozen waves, found no imaginary mode at its own wavevectors.", "The remaining notes are on the crystal's structure and ground state.", "Without a U, the gap in r²SCAN of a compound with moments on an open d shell can be several times too narrow."]}, "run_times": {"this_property": ["Drawing of randomly displaced supercells: 2 s on 4 vCPUs (AMD EPYC).", "r²SCAN single point, 104 runs (spin-polarised): from 40 s (42 atoms, 48 k-points) to 2.5 min (70 atoms, 60 k-points) on 16 vCPUs (AMD EPYC), summing to 2.1 h.", "PBEsol+U single point, 4 runs (14 atoms, spin-polarised): from 11 s (36 k-points, light settings) to 16 s (60 k-points) on 4 vCPUs (AMD EPYC), summing to 53 s.", "PBEsol+U single point, 2 runs (14 atoms, spin-polarised): 19 s (288 k-points) and 28 s (270 k-points) on 16 vCPUs (AMD EPYC).", "PBEsol+U search for the lowest filling of the orbitals, 2 runs (14 atoms, 16 k-points, spin-polarised, light settings): 10 to 40 s each on 4 vCPUs (AMD EPYC).", "PBEsol+U relaxation (14 atoms, 120 k-points, spin-polarised, 6 steps): 21 s on 16 vCPUs (AMD EPYC).", "PBEsol+U single point with band energies, 3 runs (14 atoms, 270 k-points, spin-polarised): from 18 s (bands at 22 k-points) to 34 s (bands at 218 k-points) on 16 vCPUs (AMD EPYC), summing to 73 s.", "phono3py and FourPhonon, phonon Boltzmann transport with three-phonon scattering and randomly sampled four-phonon processes, after a fit of force constants to given forces (14 atoms, 594 three-phonon q-points): 17 min on 16 vCPUs (AMD EPYC).", "Together these used 38 vCPU-hours."]}}